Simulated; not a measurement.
{"formula": "W2MoSe6", "space_group": "P-6m2", "property": "point defect", "of": {"defect": "Se vacancy", "site": ["Se", "2h", "1/3", "2/3", 0.4052]}, "method": {"name": "r²SCAN+rVV10 supercell at one k-point, searched from several starting structures in PBEsol, corrected for its size, and set against HSE06's band edges", "program": "VASP 6.6.1, with our DFT code for the band edges and the permittivity, and pydefect 0.10.1 for the correction", "known_error": "Seven anion vacancies' levels were 0.6 eV from measured ones on average; formation energies were 0.5 eV off for Schottky and Frenkel pairs, nearly all in halides, and a like calculation of neutral oxygen vacancies was 0.8 eV off."}, "notes": ["The remaining notes are on the crystal's structure and ground state.", "The gap in r²SCAN+rVV10 is typically 20 to 30% too narrow, by our tests."], "caution": "Some of these results are doubtful; see the notes after them.", "structure": {"cell": {"a": 3.301, "c": 20.302}, "sites": [["W", "2g", 0, 0, 0.3232], ["Mo", "1c", "1/3", "2/3", 0], ["Se", "2g", 0, 0, 0.0817], ["Se", "2h", "1/3", "2/3", 0.2412], ["Se", "2h", "1/3", "2/3", 0.4052]], "relaxed_in": "r²SCAN+rVV10", "starting_structure": "a calculated one from the Alexandria database"}, "values": {"host_band_gap_eV": 1.53, "stable_charges": [0, -1], "further_charges_may_be_stable": true, "transition_levels": [{"charges": "0/-1", "above_valence_band_eV": 1.31, "below_conduction_band_eV": 0.23}], "formation_energy_with_fermi_level_at_valence_band_top_eV": {"0": 2.21, "-1": 3.51, "-2": 5.16}, "formation_energy_with_fermi_level_in_mid_gap_eV": 2.21, "growth_for_these_energies": {"favours_the_defect": "most", "chemical_potentials_from_elements_at_0_K_eV": {"Se": -0.92}, "in_equilibrium_with": ["the phases into which the crystal would decompose, in its place", "elemental W", "solid W₃MoSe₈ from the Materials Project", "solid WMoSe₄ from the Materials Project"]}, "opposite_growth": {"chemical_potentials_from_elements_at_0_K_eV": {"Se": 0.0}, "in_equilibrium_with": ["the phases into which the crystal would decompose, in its place", "elemental Se"], "adds_to_formation_energy_eV": 0.92}, "unpaired_electrons": {"0": 0, "-1": 1}, "capture_of_a_carrier": {"charge_before": -1, "captures": "hole", "zero_phonon_line_eV": 1.31, "relaxation_energy_eV": 0.09, "mean_phonon_energy_meV": 18, "huang_rhys_factor": 4.9, "classical_barrier_to_nonradiative_capture_eV": 4.16, "emission_peak_if_radiative_eV": 1.22, "emission_width_at_300_K_eV": 0.16}}, "ground_state": {"method": "r²SCAN+rVV10", "program": "our DFT code", "energy_above_hull_meV_per_atom": 11, "magnetic_order": "none"}, "notes_on_the_results": {"notes": ["Charges from +2 to −2 were calculated, in a supercell of 81 atoms whose images lie 9.9 Å apart. There, at one mean-value k-point, away from Γ, VASP relaxed eleven defect structures with PBEsol, and then, with r²SCAN+rVV10, the best at each charge that the defect held. A relaxation stops, often at its first step in the second functional, once it is predicted to gain under 4 meV more in the first or 8 meV in the second, and that gain is counted. One that runs out of steps may have up to 50 meV left. The size correction (after Kumagai and Oba) uses a static permittivity of 5.6 to 14.7 by axis. Of three sites it is on the one that is lowest at a charge of +2, by 0.07 and 0.10 eV in PBEsol. Its other charges were started only there, and on another site its levels may differ.", "Aligned by the mean electrostatic potential, HSE06's valence-band top lies 0.20 eV below r²SCAN+rVV10's, and its conduction-band bottom 0.21 eV above r²SCAN+rVV10's, whose gap is 1.13 eV with the supercell's settings. These values leave out spin–orbit coupling, which narrows the ground state's gap by 0.08 eV. Unless it is said below, a deep level stays put while those edges move, so its depth changes by that edge's shift.", "At a charge of 0, its 3 nearest W (at first 2.53 Å away) move about 0.05 Å inwards. At a charge of −1, with one unpaired electron and 50% of the atoms' spin on one W, its 3 nearest W (at first 2.53 Å away) move about 0.05 Å inwards.", "These energies put the crystal 9 meV per atom above its competing phases of other formulas, which is within the functional's error, so it is taken as level with them, which narrows the chemical potentials' range or fixes them.", "At a charge of −1 the defect can capture a hole from the valence-band top, which frees 1.31 eV. The atoms then move, by 2.1 amu^½ Å in mass-weighted distance, and give 0.09 eV to phonons, so the emission peaks at 1.22 eV. By the forces that set off that motion, the phonons' mean energy is 18 meV, and so the Huang–Rhys factor is 4.9. That makes the band 0.09 eV wide at half its height in the cold, and 0.16 eV at 300 K. The two states' parabolas cross 4.2 eV up, which is the classical barrier to capture without light. Any error in HSE06's gap passes into these energies. Stiff modes rule the phonons' mean energy, so the Huang–Rhys factor is a lower bound. In our tests in GaN, this method's emission peaks were 0.15 to 0.9 eV too low.", "A separate search, for the crystal's doping limits, found this defect lower, with a formation energy at the valence-band top of 3.11 eV at a charge of −1, though perhaps on another site. So a stable charge or a level may be missing or wrong here.", "At a charge of −2, where it isn't stable, the last carriers may be the band's own, which only so small a cell holds near the defect.", "The remaining notes are on the crystal's structure and ground state.", "The crystal lies 11 meV per atom above another structure of this formula, one from our own calculations in space group Cmcm."]}, "run_times": {"this_property": ["Our DFT code, r²SCAN single point, 2 runs (9 atoms): 13 s (98 k-points) and 17 s (242 k-points) on 4 vCPUs (AMD EPYC).", "Our DFT code, r²SCAN single point with band energies, 2 runs (9 atoms, 98 k-points): 18 s (bands at 23 k-points) and 23 s (bands at 47 k-points) on 4 vCPUs (AMD EPYC).", "Our DFT code, HSE06 single point with band energies (9 atoms, 128 k-points, bands at 3 k-points): 95 s on 16 vCPUs (Intel Xeon).", "Our DFT code, r²SCAN single point with band energies (9 atoms, 162 k-points, bands at 4 k-points): 18 s on 4 vCPUs (Intel Xeon).", "Our DFT code, r²SCAN DFPT Γ-point phonons, permittivity and Born charges with their ground state (9 atoms, 200 k-points, further k-points of its own for the field's response): 99 s on 16 vCPUs (Intel Xeon).", "pydefect, finite-size charge corrections, 12 runs: 2 to 4 s each on 4 vCPUs, summing to 32 s.", "Its runs, timed or not, include those on the perfect crystal, and any on an element, but not those behind its hull of competing phases."]}}